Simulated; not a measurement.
{"formula": "Y2Cu3Zn5", "space_group": "P-4m2", "property": "orbital make-up of the electronic states", "method": {"name": "r²SCAN, with Löwdin's projections of the states", "program": "our DFT code", "known_error": "In our tests on 61 crystals, our DFT code and VASP agreed within 0.05 eV on a centre and 1 point on a share nine times in ten, but another choice of orbitals often changes a share by 10 to 60% of itself, and typically moves a centre by 0.1 eV, or by 0.3 for an early metal's d and 0.7 for a metal's p."}, "notes": ["Our DFT code projects the states on free atoms' orbitals, made orthogonal by Löwdin's method, and our own script averages over energy, so counts and shares are approximate.", "A shell's centre is the mean energy of the middle 80% of its filled states, over all its element's atoms, and its marks are the means around their 10% and 90% points. Its count includes its share of the bonds, so a formally empty shell has one too.", "In our tests against measurement (in arXiv:1505.05245 and arXiv:2007.11150), r²SCAN put the d states of Zn and Cd 1.6 to 3.2 eV too high.", "Energies are from the Fermi level, and states are counted down to −12 eV, or −17 for Y 4d and Zn 3d. A shell may have gaps between its marks, so its centre is a mean and needn't be a level. Weight in a distant band can pull a mark far out, and the centre too.", "Densities of states are of both spins, and are converged to about 5%, except beside narrow peaks and in dips. Those at the Fermi level are averaged over about 0.1 eV, so beside a steep edge they take in its tail.", "The d shell of Y is wide enough to take in part of the neighbours' states, so its weight in the filled states and at the Fermi level can be too high."], "caution": "Some of these results are doubtful; see the notes after them.", "values": {"filled_shells": {"Y 4d": {"electrons_per_atom": 2.5, "centre_eV": -2.18, "lower_mark_eV": -5.8, "upper_mark_eV": -0.2}, "Cu 3d": {"electrons_per_atom": 9.8, "centre_eV": -3.22, "lower_mark_eV": -4.0, "upper_mark_eV": -2.2}, "Zn 3d": {"electrons_per_atom": 10.0, "centre_eV": -7.46, "lower_mark_eV": -8.0, "upper_mark_eV": -7.0}}, "states_at_the_fermi_level_per_eV_per_atom": 0.52, "mean_states_per_eV_per_atom_in_ranges_from_the_fermi_level": {"−1.5 to 0 eV": 0.46, "−0.3 to 0 eV": 0.5, "0 to 0.3 eV": 0.5, "0 to 1.5 eV": 0.45}, "shares_at_the_fermi_level_percent": {"Y 4d": 43, "Cu 3d": 6, "Zn 3d": 1, "the rest": 50}, "states_at_the_fermi_level_per_eV_per_atom_of_its_element": {"Y 4d": 1.12, "Cu 3d": 0.1, "Zn 3d": 0.01}}, "structure": {"cell": {"a": 3.968, "c": 10.725}, "sites": [["Y", "2g", 0, 0.5, 0.239], ["Cu", "1a", 0, 0, 0], ["Cu", "2g", 0, 0.5, 0.8674], ["Zn", "1b", 0.5, 0.5, 0], ["Zn", "1c", 0.5, 0.5, 0.5], ["Zn", "1d", 0, 0, 0.5], ["Zn", "2g", 0, 0.5, 0.6448]], "relaxed_in": "r²SCAN", "starting_structure": "a calculated one from the Alexandria database"}, "ground_state": {"method": "r²SCAN", "program": "our DFT code", "energy_above_hull_meV_per_atom": 80, "magnetic_order": "none"}, "notes_on_the_results": {"notes": ["Within 1.5 eV of the Fermi level the density of states, per eV and atom and averaged over about 0.1 eV, is highest (0.55) at +0.70 eV. Within 1.5 eV of the Fermi level it is lowest (0.22) at the upper end of that range.", "The rest of the states lies in shells that aren't named, such as most elements' outer s, or in no orbital, as between the atoms. At the Fermi level it is so large that the named shells are a poor description. Most metals' empty p shells aren't projected on, so their neighbours' counts and shares take in part of that weight."]}, "run_times": {"this_property": ["Our DFT code, r²SCAN single point with density of states (10 atoms, 324 k-points, 1,734-point k-mesh for the density of states): 25 s on 16 vCPUs (AMD EPYC)."]}}